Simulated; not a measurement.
{"formula": "C10H6BrN3S", "space_group": "P-1", "property": "relaxed structure and formation energy", "method": {"name": "r²SCAN+rVV10", "program": "dft", "known_error": "On molecular and organic crystals with hydrogen in our tests, none with a Hubbard U, it put 14 formation energies 0.1 eV per atom below their measured enthalpies, and made volumes 5% too small, on average. Its competing phases and elements may have used any of our builds. Put on one zero, their energies agreed within 0.13 meV per atom in nine of ten, but about one magnetic run in fifty ended in another state."}, "notes": ["A learned potential took the relaxation's first steps, and DFT finished it. No distortion of lower symmetry was looked for, except any that an order of spins or orbitals brings, so the crystal may be unstable against one.", "The hull is built from a list of measured and predicted phases of these elements, in the same method. Most of those were relaxed by a learned potential and then loosely by DFT, which in a few left the potential's cell as it was.", "The formation energy leaves out zero-point energy, which matters with so much hydrogen.", "The cohesive energy is relative to free atoms, and not to free molecules.", "An organic compound can lie far above the hull and still keep, since its bonds change only over high barriers.", "The groups are judged by their atoms' distances, and leave out bonds to metals.", "A label such as C1 counts that element's sites, in the structure's order.", "The formation energy is relative to graphite, H₂ molecules, N₂ molecules, orthorhombic S₈ and solid Br₂.", "Our list of phases has no other structure of this formula, so none was compared.", "In a crystal of molecules, the gap in r²SCAN+rVV10 was typically 35 to 45% narrower than by G₀W₀ in our tests."], "values": {"formation_energy_eV_per_atom": 0.142, "energy_above_hull_meV_per_atom": 370, "cohesive_energy_eV_per_atom": 5.1, "band_gap_eV": 2.5, "gap_is_direct": false, "least_direct_gap_eV": 2.57, "density_g_per_cm3": 1.9, "volume_Å3_per_atom": 11.66, "magnetic_order": "none", "covalent_groups_of_non_metals_per_formula_unit": {"C10H6BrN3S": 1}, "dimensions_of_bonding": 0, "is_polar": false, "nearest_neighbours_Å": {"C–H": 1.08, "N–N": 1.29, "C–C": 1.36, "C–N": 1.37, "C–S": 1.72, "C–Br": 1.87}, "neighbours": {"C1 and C6": "1 N at 1.37 Å and 2 C at 1.40 to 1.41 Å", "C2, C3, C5, C7, C9 and C10": "1 H at 1.08 Å and 2 C at 1.36 to 1.42 Å (C–C–C 112 to 123°)", "C4": "1 C at 1.37 Å, 1 N at 1.39 Å (C–C–N 128°) and 1 S at 1.73 Å", "C8": "1 C at 1.36 Å, 1 S at 1.72 Å and 1 Br at 1.87 Å", "H1, H2, H3, H4, H5 and H6": "1 C at 1.08 Å", "N1": "1 N at 1.36 Å and 2 C at 1.37 and 1.39 Å", "N2": "2 N at 1.29 and 1.36 Å (109° apart)", "N3": "1 N at 1.29 Å and 1 C at 1.37 Å (N–N–C 109°)", "S": "2 C at 1.72 and 1.73 Å (90° apart)", "Br": "1 C at 1.87 Å"}, "lowest_mixture_of_other_formulas": [{"formula": "C", "share_of_atoms": 0.467}, {"formula": "NH4Br", "space_group": "P-43m", "share_of_atoms": 0.286, "formation_energy_eV_per_atom": -0.6, "structure_is_from": "the Materials Project"}, {"formula": "(NH4)2S5", "space_group": "P2_1/c", "share_of_atoms": 0.143, "formation_energy_eV_per_atom": -0.3, "structure_is_from": "the Materials Project"}, {"formula": "N2", "space_group": "P4_2/mnm", "share_of_atoms": 0.057, "formation_energy_eV_per_atom": -0.047, "structure_is_from": "the Materials Project"}, {"formula": "C3H6N6", "space_group": "P2_1/c", "share_of_atoms": 0.048, "formation_energy_eV_per_atom": -0.23}], "energy_above_that_mixture_meV_per_atom": 370}, "measured": ["Measured at an unlisted temperature: a = 6.741 Å, b = 8.527 Å, c = 9.419 Å, α = 83.71°, β = 88.23° and γ = 76.21° (Sun et al., The Journal of organic chemistry, 2019; COD 4037764). The relaxed volume is 6.3% smaller. In the measured cell, the relaxed fractional coordinates put every atom but H within 0.10 Å of its measured place, and every H within 0.22 Å. A measured place of H is often rough, above all where it was found with X-rays, which hardly see H and put it too near the atom that it is bonded to. One C atom's nearest C in the measured crystal lies at 1.33 Å, and in the relaxed one those two lie 1.36 Å apart. Either the calculation or the measurement may be at fault, since published coordinates are often much less sure than the cell.", "Measured: volume 12.44 Å³/atom (293 K, diffraction)."], "structure": {"cell": {"a": 6.657, "b": 8.08, "c": 9.369, "alpha": 86, "beta": 89.17, "gamma": 76.94}, "sites": [["C", "2i", 0.0061, 0.2907, 0.4595], ["C", "2i", 0.0916, 0.4933, 0.7827], ["C", "2i", 0.1151, 0.4391, 0.2583], ["C", "2i", 0.1414, 0.0899, 0.6714], ["C", "2i", 0.1691, 0.3323, 0.3805], ["C", "2i", 0.2009, 0.6438, 0.5812], ["C", "2i", 0.2524, 0.5324, 0.7025], ["C", "2i", 0.3203, 0.894, 0.863], ["C", "2i", 0.3502, 0.0747, 0.6664], ["C", "2i", 0.4537, 0.9607, 0.7774], ["H", "2i", 0.1239, 0.4077, 0.8782], ["H", "2i", 0.2366, 0.4729, 0.1921], ["H", "2i", 0.3291, 0.2872, 0.4113], ["H", "2i", 0.4126, 0.4792, 0.7299], ["H", "2i", 0.3813, 0.0688, 0.207], ["H", "2i", 0.4291, 0.1434, 0.5897], ["N", "2i", 0.0088, 0.8109, 0.4192], ["N", "2i", 0.211, 0.8073, 0.3898], ["N", "2i", 0.3255, 0.7083, 0.4853], ["S", "2i", 0.0659, 0.9685, 0.813], ["Br", "2i", 0.3888, 0.7347, 0.0188]], "relaxed_in": "r²SCAN+rVV10", "before_relaxation": {"source": "a measured one from the Crystallography Open Database", "space_group": "P-1", "cell": {"a": 6.741, "b": 8.527, "c": 9.419, "alpha": 83.71, "beta": 88.23, "gamma": 76.21}, "sites": [["C", "2i", 0.0093, 0.2929, 0.4589], ["C", "2i", 0.0867, 0.4908, 0.7803], ["C", "2i", 0.1167, 0.4423, 0.2605], ["C", "2i", 0.1432, 0.0918, 0.6712], ["C", "2i", 0.1698, 0.3356, 0.3802], ["C", "2i", 0.1944, 0.643, 0.5829], ["C", "2i", 0.2442, 0.5319, 0.7024], ["C", "2i", 0.3216, 0.8947, 0.8594], ["C", "2i", 0.3475, 0.0819, 0.6697], ["C", "2i", 0.4492, 0.9664, 0.7814], ["H", "2i", 0.1147, 0.4172, 0.8618], ["H", "2i", 0.2201, 0.4718, 0.2038], ["H", "2i", 0.3052, 0.2941, 0.4073], ["H", "2i", 0.3795, 0.4871, 0.7285], ["H", "2i", 0.411, 0.0561, 0.2023], ["H", "2i", 0.4129, 0.1427, 0.6042], ["N", "2i", 0.0041, 0.8102, 0.4215], ["N", "2i", 0.2062, 0.8082, 0.3929], ["N", "2i", 0.3186, 0.7094, 0.4874], ["S", "2i", 0.0713, 0.9636, 0.805], ["Br", "2i", 0.3874, 0.7357, 0.0131]]}}, "notes_on_the_results": {"notes": ["Its volume ends 6% smaller than in the measured structure from which it began. The calculation leaves out thermal and zero-point expansion.", "The strongest bonds, judged by their lengths, form separate C₁₀H₆N₃SBr groups, and the shortest contact between those is H–N at 2.31 Å. Between atoms other than H it is C–C at 3.29 Å.", "No moments survive from a start with parallel spins.", "The band gap is indirect, from a point near k = (0.37, 0.38, −0.17) to Γ. The least direct gap lies at a point near k = (0.13, 0.34, 0.1). Here k is in the reciprocal axes of the conventional cell."]}, "run_times": {"relaxation_and_ground_state": ["The learned potential PET-MAD, first guess at the structure, which DFT may not use (42 atoms): 21 s on 4 vCPUs (Intel Xeon).", "r²SCAN+rVV10 single point (42 atoms, 24 k-points, spin-polarised): 10 s on 16 vCPUs (AMD EPYC).", "r²SCAN+rVV10 relaxation, 3 runs (42 atoms): from 8 s (24 k-points, 2 steps) to 33 s (24 k-points, 15 steps) on 16 vCPUs (AMD EPYC), summing to 61 s.", "r²SCAN+rVV10 single point with band energies, 2 runs (42 atoms, 24 k-points): 18 s (bands at 61 k-points) and 20 s (bands at 107 k-points) on 16 vCPUs (AMD EPYC).", "Together these used 30 vCPU-minutes."]}}